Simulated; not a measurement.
{"formula": "Zr2Te2Se", "space_group": "P-3m1", "property": "optical response and colour of a metal", "method": {"name": "r²SCAN+rVV10", "program": "dft", "known_error": "In our tests on 21 metals, its reflectance near 633 nm missed the measured one by 4 percentage points in the median, but by 19 to 28 in copper, TiN and AuAl₂, and in an earlier test by 38 in VN."}, "notes": ["The spectrum is that of independent particles, without local fields or spin–orbit coupling. The free electrons' damping isn't calculated, but taken as 0.1 eV. The transitions between bands are smeared by 0.1 eV, and their lifetimes, which would smooth peaks and dips, are left out.", "A reflectance is a flat surface's at normal incidence, and the colour is that of its mirror reflection in daylight. They and ε are means over polarisations. The film is free-standing and has that mean ε, and the sunlight is AM1.5G. The sphere is far smaller than the wavelength, and a value for a range is a mean over photon energy. The dip is the lowest clear local minimum from 390 to 750 nm, and its place is only rough.", "Local fields would change ε most for light polarised perpendicular to its layers.", "The lowest plasmon is taken as the first energy at which ε₁ rises through zero with an ε₂ under 2, or under 5 if that zero is sharp. The strongest peak of energy loss can lie far higher. Over 8 eV ε₁ often grazes zero, so the plasmon can be many eV wide, and another zero could have counted. Its energy hasn't been tested against measurement."], "values": {"unscreened_plasma_energy_of_free_electrons_eV": 3.12, "least_unscreened_plasma_energy_over_polarisations_eV": 1.17, "polarisation_of_plasmon_and_onset": "across c", "lowest_plasmon_eV": 18.06, "interband_onset_eV": null, "reflectance_percent": {"450 nm": 41, "550 nm": 41, "633 nm": 45, "650 nm": 44}, "permittivity_at_633_nm": {"ε1": 7.4, "ε2": 19}, "dip_in_reflectance": {"wavelength_nm": 470, "reflectance_percent": 40}, "interband_ε2": {"0.5 eV": 39, "0.75 eV": 9.0, "1 eV": 4.0, "1.25 eV": 4.5, "1.5 eV": 7.8, "2 eV": 19, "3 eV": 15, "5 eV": 6.4}, "colour_CIELAB": {"L*": 71, "a*": 4, "b*": 0, "C*": 4}, "sunlight_absorbed_by_an_opaque_piece_percent": 54, "daylight_through_a_10_nm_film_percent": 32, "width_of_hyperbolic_range_eV": 0.62, "absorption_of_a_small_sphere_in_water_um2_per_um3": {"400 to 700 nm": 13, "700 to 1350 nm": 8.4}, "mean_interband_ε2_from_800_to_2500_nm": 9.5}, "structure": {"cell": {"a": 3.926, "c": 9.995}, "sites": [["Zr", "2d", "1/3", "2/3", 0.1489], ["Te", "2d", "1/3", "2/3", 0.6687], ["Se", "1a", 0, 0, 0]], "relaxed_in": "r²SCAN+rVV10", "starting_structure": "a calculated one from the Alexandria database"}, "ground_state": {"method": "r²SCAN+rVV10", "program": "dft", "energy_above_hull_meV_per_atom": 77, "magnetic_order": "none"}, "notes_on_the_results": {"notes": ["The free electrons' plasma energy is 3.12 eV (3.7 across c and 1.2 along c). The plasmon is given for light polarised across c, where the crystal conducts best. That polarisation's ε₁ first rises through zero at 1.28 eV, but with an ε₂ of 5.4 that is too damped to count as a plasmon. The lowest zero that is sharp, or has little loss, is the plasmon at 18.06 eV.", "Up to 8 eV, the mean ε₂ of the transitions between bands has local peaks of 19 at 1.9 eV and 17 at 2.9 eV. For light polarised across c, the ε₂ of the transitions between bands is already over 1 at 0.3 eV, the lowest energy that is looked at, so no onset is given. A clear window, in which it stays under 1 just above the plasmon, is looked for only where the plasmon lies under 5 eV.", "At 633 nm, by axis, ε is 6.9 + 11i across c and 8.4 + 36i along c. Depending on the polarisation, it reflects 37% across c and 60% along c, a contrast of 22 points by the unrounded values.", "Between 0.5 and 5 eV, a small sphere of it in water absorbs with its most prominent peak at 1.21 eV, where its cross-section for each volume is 15 μm² per μm³ and ε is −2.4 + 5.8i for the polarisation that absorbs most. By 5 eV that cross-section has risen further, to 64. The sphere's plasmon needs ε₁ near −3.5 and a small ε₂.", "From 0.47 eV to 1.09 eV the crystal is hyperbolic: ε₁ is negative for one polarisation and positive for another, and in both larger in size than ε₂. The loss matters least at 0.84 eV, where ε is −25 + 9.6i across c and 16 + 3.1i along c. Its lower end is set by the negative ε₁, and just beyond it ε is −77 + 79i across c. Its upper end is set by the negative ε₁, and just beyond it ε is −5.9 + 6.1i across c."]}, "run_times": {"this_property": ["r²SCAN+rVV10 single point with independent-particle optics (5 atoms, 605 k-points, 86 bands, k·p interpolation between the k-points): 62 s on 4 vCPUs (AMD EPYC)."]}}